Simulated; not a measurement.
{"formula": "KTaO3", "space_group": "Pm-3m", "property": "the optical frequencies, with the atoms that move in each", "method": {"name": "lattice dynamics at Γ, starting from the crystal as relaxed in BLYP", "program": "our DFT code", "run_in": "BLYP", "as_run": ["Our DFT code calculated the vibrations at Γ by perturbation theory in BLYP, for the relaxed crystal."], "in_general": "The harmonic frequencies at the zone centre of the primitive cell are calculated in the ground state's own method and magnetic order, for a metal or an insulator. They leave out the longitudinal shift, anharmonicity and the rest of the zone, so they can't show that a crystal is stable. Against 15 or more crystals' measurements, r²SCAN's and HSE06's highest frequency was typically 2 or 3% off, more if soft. Our DFT code gives the force constants, or VASP the forces on displaced atoms, from which our own scripts take them. The scripts impose the crystal's symmetry and the acoustic sum rule, and find the modes.", "caveats": ["An imaginary frequency means that in BLYP the crystal would distort along that vibration."]}, "notes": ["Our DFT code calculated the vibrations at Γ by perturbation theory in BLYP, for the relaxed crystal."], "caution": "Some of these results are doubtful; see the notes after them.", "structure": {"cell": {"a": 4.057}, "sites": [["K", "1a", 0, 0, 0], ["Ta", "1b", 0.5, 0.5, 0.5], ["O", "3c", 0, 0.5, 0.5]], "relaxed_in": "BLYP", "starting_structure": "a measured one from the Crystallography Open Database"}, "values": {"lowest_optical_vibration_at_Γ_in_cm⁻¹": -112, "highest_vibration_at_Γ_without_the_longitudinal_shift_in_cm⁻¹": 493}, "notes_on_the_results": {"notes": ["Optical vibrations at Γ in cm⁻¹, each with the element that has the largest share of its kinetic energy: 112i (×3, 74% O), 174 (×3, 84% K), 267 (×3, 100% O), 493 (×3, 100% O). In a polar crystal these are the transverse frequencies.", "An imaginary frequency means that in BLYP the crystal would distort along that vibration. Moving the atoms along the vibration at 112i cm⁻¹ would lower the space group to P4mm, R3m or Amm2, or further, depending on how its components are combined.", "With an imaginary vibration, no element's frequency in step with its copies is given, nor the root mean square of all."]}, "run_times": {"this_calculation": ["Our DFT code, BLYP DFPT Γ-point phonons with their ground state (5 atoms, 256 k-points): 11 s on 4 vCPUs (Intel Xeon)."]}}